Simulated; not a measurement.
{"series": "Ions by the loss of X from C(O)X2, in the gas", "what_changes": "the ligand X", "about": "These values are gathered from the members' own records, and the series may have further members that aren't given here. A pair of members is compared in the methods that have both. The methods disagree on it if two put it in opposite orders, each by more than any stated margin, and it's otherwise too close to tell if one is within that margin. Signs are counted likewise. A percentage is null where the mean size is within the margin. Agreement between methods doesn't show that they're right.", "quantities": [{"quantity": "the threshold at 0 K of dissociative attachment, with the electron on what is lost, in eV", "methods_and_checks": ["A threshold is the least energy that an electron has to bring for the parts at rest, with no barrier or resonance calculated, and a negative one means that the step gives out energy. Single points in PySCF, in a triple-zeta basis with diffuse functions (quadruple zeta for CCSD(T)), on ωB97X-D3(BJ) structures, with a shared spin–orbit shift and, unless the value is vertical, zero-point energy. A member may never have been made. Each ion has the lowest form that any start reached. Other isomers weren't searched for, and may lie lower. Thresholds of attachment aren't checked against measurements."], "members": [{"member": "e⁻ + HCHO → HCO + H⁻ (X = H)", "ωB97M-V": 2.95, "PBE0-D3(BJ)": 3.03, "r²SCAN-D4": 2.88, "B2GP-PLYP-D3(BJ)": 3.12, "CCSD(T)": 3.01}, {"member": "e⁻ + COF2 → FCO + F⁻ (X = F)", "ωB97M-V": 1.92, "PBE0-D3(BJ)": 1.94, "r²SCAN-D4": 1.86, "B2GP-PLYP-D3(BJ)": 1.75, "CCSD(T)": 1.83}, {"member": "e⁻ + COCl2 → ClCO + Cl⁻ (X = Cl)", "ωB97M-V": -0.29, "PBE0-D3(BJ)": -0.21, "r²SCAN-D4": -0.3, "B2GP-PLYP-D3(BJ)": -0.34, "CCSD(T)": -0.31}, {"member": "e⁻ + COBr2 → COBr + Br⁻ (X = Br)", "ωB97M-V": -0.95, "PBE0-D3(BJ)": -0.76, "r²SCAN-D4": -0.82, "B2GP-PLYP-D3(BJ)": -0.9, "CCSD(T)": -0.95}], "agreement": {"margin": 0.05, "all methods": {"on_each_member's_sign": {"agree": 4, "disagree": 0}, "on_each_pair's_order": {"agree": 6, "disagree": 0}}, "PBE0-D3(BJ) against ωB97M-V": {"on_each_member's_sign": {"agree": 4, "disagree": 0}, "on_each_pair's_order": {"agree": 6, "disagree": 0}, "mean_difference": 0.0925, "mean_absolute_difference_as_percent_of_the_mean_size": 6.1, "mean_absolute_difference_in_changes_between_members_as_percent_of_their_mean_size": 3.7}, "r²SCAN-D4 against ωB97M-V": {"on_each_member's_sign": {"agree": 4, "disagree": 0}, "on_each_pair's_order": {"agree": 6, "disagree": 0}, "mean_difference": -0.0025, "mean_absolute_difference_as_percent_of_the_mean_size": 4.4, "mean_absolute_difference_in_changes_between_members_as_percent_of_their_mean_size": 4.7}, "B2GP-PLYP-D3(BJ) against ωB97M-V": {"on_each_member's_sign": {"agree": 4, "disagree": 0}, "on_each_pair's_order": {"agree": 6, "disagree": 0}, "mean_difference": 0.0, "mean_absolute_difference_as_percent_of_the_mean_size": 7.2, "mean_absolute_difference_in_changes_between_members_as_percent_of_their_mean_size": 8.1}, "CCSD(T) against ωB97M-V": {"on_each_member's_sign": {"agree": 4, "disagree": 0}, "on_each_pair's_order": {"agree": 6, "disagree": 0}, "mean_difference": -0.0125, "mean_absolute_difference_as_percent_of_the_mean_size": 2.8, "mean_absolute_difference_in_changes_between_members_as_percent_of_their_mean_size": 3.4}}}, {"quantity": "the threshold at 0 K of dissociative ionisation, in eV", "methods_and_checks": ["A threshold is the least energy that an electron has to bring for the parts at rest, with no barrier or resonance calculated, and a negative one means that the step gives out energy. Single points in PySCF, in a triple-zeta basis with diffuse functions (quadruple zeta for CCSD(T)), on ωB97X-D3(BJ) structures, with a shared spin–orbit shift and, unless the value is vertical, zero-point energy. A member may never have been made. Each ion has the lowest form that any start reached. Other isomers weren't searched for, and may lie lower. The check that follows covers only the members that are marked as within it. On 16 measured thresholds of dissociative ionisation (of halomethanes, three hydrides and three carbonyls), ωB97M-V is off by a mean of 0.25 eV (2.1%), which passes the limit of 3% that was set beforehand, as do its trends."], "members": [{"member": "e⁻ + HCHO → HCO⁺ + H + 2 e⁻ (X = H)", "ωB97M-V": 11.9, "PBE0-D3(BJ)": 12.01, "r²SCAN-D4": 12.01, "B2GP-PLYP-D3(BJ)": 11.81, "CCSD(T)": 11.85}, {"member": "e⁻ + COF2 → FCO⁺ + F + 2 e⁻ (X = F)", "ωB97M-V": 14.56, "PBE0-D3(BJ)": 14.62, "r²SCAN-D4": 14.65, "B2GP-PLYP-D3(BJ)": 14.45, "CCSD(T)": 14.49}, {"member": "e⁻ + COCl2 → ClCO⁺ + Cl + 2 e⁻ (X = Cl)", "ωB97M-V": 11.59, "PBE0-D3(BJ)": 11.74, "r²SCAN-D4": 11.73, "B2GP-PLYP-D3(BJ)": 11.47, "CCSD(T)": 11.54}, {"member": "e⁻ + COBr2 → COBr⁺ + Br + 2 e⁻ (X = Br)", "ωB97M-V": 10.61, "PBE0-D3(BJ)": 10.86, "r²SCAN-D4": 10.91, "B2GP-PLYP-D3(BJ)": 10.61, "CCSD(T)": 10.62}], "agreement": {"margin": 0.05, "all methods": {"on_each_member's_sign": {"agree": 4, "disagree": 0}, "on_each_pair's_order": {"agree": 6, "disagree": 0}}, "PBE0-D3(BJ) against ωB97M-V": {"on_each_member's_sign": {"agree": 4, "disagree": 0}, "on_each_pair's_order": {"agree": 6, "disagree": 0}, "mean_difference": 0.142, "mean_absolute_difference_as_percent_of_the_mean_size": 1.2, "mean_absolute_difference_in_changes_between_members_as_percent_of_their_mean_size": 5.0}, "r²SCAN-D4 against ωB97M-V": {"on_each_member's_sign": {"agree": 4, "disagree": 0}, "on_each_pair's_order": {"agree": 6, "disagree": 0}, "mean_difference": 0.16, "mean_absolute_difference_as_percent_of_the_mean_size": 1.3, "mean_absolute_difference_in_changes_between_members_as_percent_of_their_mean_size": 5.4}, "B2GP-PLYP-D3(BJ) against ωB97M-V": {"on_each_member's_sign": {"agree": 4, "disagree": 0}, "on_each_pair's_order": {"agree": 6, "disagree": 0}, "mean_difference": -0.08, "mean_absolute_difference_as_percent_of_the_mean_size": 0.7, "mean_absolute_difference_in_changes_between_members_as_percent_of_their_mean_size": 3.1}, "CCSD(T) against ωB97M-V": {"on_each_member's_sign": {"agree": 4, "disagree": 0}, "on_each_pair's_order": {"agree": 6, "disagree": 0}, "mean_difference": -0.04, "mean_absolute_difference_as_percent_of_the_mean_size": 0.4, "mean_absolute_difference_in_changes_between_members_as_percent_of_their_mean_size": 2.0}}}, {"quantity": "the threshold at 0 K of dissociative attachment, with the electron on what remains, in eV", "methods_and_checks": ["A threshold is the least energy that an electron has to bring for the parts at rest, with no barrier or resonance calculated, and a negative one means that the step gives out energy. Single points in PySCF, in a triple-zeta basis with diffuse functions (quadruple zeta for CCSD(T)), on ωB97X-D3(BJ) structures, with a shared spin–orbit shift and, unless the value is vertical, zero-point energy. A member may never have been made. Each ion has the lowest form that any start reached. Other isomers weren't searched for, and may lie lower. Thresholds of attachment aren't checked against measurements."], "members": [{"member": "e⁻ + HCHO → HCO⁻ + H (X = H)", "ωB97M-V": 3.36, "PBE0-D3(BJ)": 3.38, "r²SCAN-D4": 3.34, "B2GP-PLYP-D3(BJ)": 3.42, "CCSD(T)": 3.42}, {"member": "e⁻ + COF2 → FCO⁻ (much stretched) + F (X = F)", "note": "FCO⁻ has 1 stretched or broken C–F bond (1.88 Å). Without the long bond, its pieces are CO (Hirshfeld charge -0.44) and F (Hirshfeld charge -0.56).", "ωB97M-V": 2.86, "PBE0-D3(BJ)": 3.1, "r²SCAN-D4": 3.05, "B2GP-PLYP-D3(BJ)": 2.81, "CCSD(T)": 2.81}, {"member": "e⁻ + COCl2 → ClCO⁻ (as loosely held pieces) + Cl (X = Cl)", "note": "ClCO⁻ has 1 stretched or broken C–Cl bond (3.06 Å). Without the long bond, its pieces are CO (Hirshfeld charge -0.14) and Cl (Hirshfeld charge -0.86). So this value isn't comparable with an intact ion's.", "ωB97M-V": -0.15, "PBE0-D3(BJ)": 0.28, "r²SCAN-D4": 0.27, "B2GP-PLYP-D3(BJ)": -0.17, "CCSD(T)": -0.24}, {"member": "e⁻ + COBr2 → COBr⁻ (as loosely held pieces) + Br (X = Br)", "note": "COBr⁻ has 1 stretched or broken C–Br bond (3.31 Å). Without the long bond, its pieces are CO (Hirshfeld charge -0.12) and Br (Hirshfeld charge -0.88). So this value isn't comparable with an intact ion's.", "ωB97M-V": -1.23, "PBE0-D3(BJ)": -0.7, "r²SCAN-D4": -0.66, "B2GP-PLYP-D3(BJ)": -1.11, "CCSD(T)": -1.24}], "agreement": {"margin": 0.05, "all methods": {"on_each_member's_sign": {"agree": 3, "disagree": 1}, "on_each_pair's_order": {"agree": 6, "disagree": 0}}, "PBE0-D3(BJ) against ωB97M-V": {"on_each_member's_sign": {"agree": 3, "disagree": 1}, "on_each_pair's_order": {"agree": 6, "disagree": 0}, "mean_difference": 0.305, "mean_absolute_difference_as_percent_of_the_mean_size": 16.1, "mean_absolute_difference_in_changes_between_members_as_percent_of_their_mean_size": 10.3}, "r²SCAN-D4 against ωB97M-V": {"on_each_member's_sign": {"agree": 3, "disagree": 1}, "on_each_pair's_order": {"agree": 6, "disagree": 0}, "mean_difference": 0.29, "mean_absolute_difference_as_percent_of_the_mean_size": 15.8, "mean_absolute_difference_in_changes_between_members_as_percent_of_their_mean_size": 11.9}, "B2GP-PLYP-D3(BJ) against ωB97M-V": {"on_each_member's_sign": {"agree": 4, "disagree": 0}, "on_each_pair's_order": {"agree": 6, "disagree": 0}, "mean_difference": 0.0275, "mean_absolute_difference_as_percent_of_the_mean_size": 3.3, "mean_absolute_difference_in_changes_between_members_as_percent_of_their_mean_size": 3.5}, "CCSD(T) against ωB97M-V": {"on_each_member's_sign": {"agree": 4, "disagree": 0}, "on_each_pair's_order": {"agree": 6, "disagree": 0}, "mean_difference": -0.0225, "mean_absolute_difference_as_percent_of_the_mean_size": 2.8, "mean_absolute_difference_in_changes_between_members_as_percent_of_their_mean_size": 2.9}}}]}